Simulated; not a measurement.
{"formula": "Sn3As2S6", "space_group": "P-3", "property": "spin–orbit splittings at the band edges", "method": {"name": "r²SCAN with spin–orbit coupling", "program": "dft", "known_error": "In our tests on 11 semiconductors with no atom heavier than tellurium, r²SCAN's split-off energies were typically 5% under the measured ones (in Carrier and Wei, arXiv:cond-mat/0403409), while its gaps are usually too narrow, and its spin splittings have had only one test against measurement (Sakano et al., arXiv:1205.3005)."}, "notes": ["The bands, and so the gap, were made self-consistent with spin–orbit coupling, with no atom moved.", "The crystal has an inversion, which with time reversal keeps every level twofold, so no band's spins are split.", "Coordinates of k are in the reciprocal axes of the conventional cell."], "caution": "The crystal's structure or ground state is in some doubt; see the notes after the results.", "values": {"r²SCAN_gap_without_the_coupling_eV": 0.51, "r²SCAN_gap_with_the_coupling_eV": 0.48, "valence_top_at": "Γ", "conduction_bottom_at": "near k = (0.23, 0, 0.31)", "valence_spin_splitting_meV": 0, "valence_spin_splitting_coefficient_α_eV_Å": 0, "conduction_spin_splitting_meV": 0, "conduction_spin_splitting_coefficient_α_eV_Å": 0}, "structure": {"cell": {"a": 6.926, "c": 6.605}, "sites": [["Sn", "1a", 0, 0, 0], ["Sn", "2d", "1/3", "2/3", 0.4071], ["As", "2d", "1/3", "2/3", 0.9042], ["S", "6g", 0.0921, 0.3578, 0.7272]], "relaxed_in": "r²SCAN+rVV10", "starting_structure": "a calculated one from the Alexandria database"}, "ground_state": {"method": "r²SCAN+rVV10", "program": "dft", "energy_above_hull_meV_per_atom": 156, "magnetic_order": "none"}, "notes_on_the_results": {"notes": ["Without the coupling, neither edge is a threefold level that lies clear of the other bands, so no split-off energy is given.", "The remaining notes are on the crystal's structure and ground state.", "In r²SCAN+rVV10, a gap as narrow as this crystal's is often half the real one, or less."]}, "run_times": {"this_property": ["r²SCAN single point, 2 runs (11 atoms): 8 s (4×4×4 k-mesh) and 10 s (150 k-points) on 4 vCPUs (AMD EPYC).", "r²SCAN single point with band energies (11 atoms, 96 k-points, bands at 91 k-points): 8 s on 16 vCPUs (AMD EPYC).", "r²SCAN single point with band energies, 2 runs (11 atoms, 96 k-points): 10 s (bands at 21 k-points) and 15 s (bands at 47 k-points) on 4 vCPUs (AMD EPYC).", "r²SCAN+SOC single point with band energies (11 atoms, 4×4×4 k-mesh, with a search for the band edges over many further k-points): 16 s on 16 vCPUs (AMD EPYC).", "Together these used 9.3 vCPU-minutes."]}}